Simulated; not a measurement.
{"formula": "Sr2YAlCr2O7", "space_group": "Ima2", "property": "refractive index and optical absorption", "method": {"name": "r²SCAN+U by independent particles, moved to HSE06's gap, without excitons, local fields, phonons or spin–orbit coupling", "program": "dft", "known_error": "We have no test on magnets, and in our tests on 54 other crystals with direct gaps over 1.2 eV, it missed the refractive index measured below the gap by 3% on average."}, "notes": ["In a magnet one shift for all transitions is crude, and those within an ion's own shell, which colour many such crystals, are missing.", "The onsets share the error of HSE06's gap. In our tests on 44 magnetic insulators of 3d metals, HSE06 missed the measured gap, mostly an edge of absorption, by 0.7 eV on average, and was usually too wide.", "Coordinates of k are in the reciprocal axes of the conventional cell.", "The remaining notes are on the crystal's structure and ground state.", "In our tests on oxides, the gap in r²SCAN with a U missed measured ones by 0.5 eV on average, and was about as often too wide as too narrow.", "r²SCAN+U can choose the wrong magnetic order, or give one to a crystal that really has none."], "caution": "The crystal's structure or ground state is in some doubt; see the notes after the results.", "values": {"refractive_index_at_long_wavelengths": 2.04, "electronic_permittivity": 4.16, "refractive_index_at_589_nm": 2.13, "refractive_index_at_589_nm_by_polarisation": {"along a": 2.24, "along b": 2.07, "along c": 2.06}, "birefringence_at_long_wavelengths": 0.108, "birefringence_at_589_nm": 0.182, "abbe_number": 14, "onset_of_direct_absorption_at_1_per_μm_eV": 3.13, "onset_above_band_gap_eV": 0.0, "onset_of_direct_absorption_at_10_per_μm_eV": 3.39, "direct_absorption_at_589_nm_per_μm": 0, "efficiency_of_an_ideal_solar_cell_0.5_μm_thick_by_direct_absorption_percent": 3.2}, "structure": {"cell": {"a": 22.187, "b": 5.613, "c": 5.465}, "sites": [["Sr", "8c", 0.1547, 0.0207, 0], ["Y", "4a", 0, 0, 0.0032], ["Al", "4b", 0.25, 0.5742, 0.9751], ["Cr", "8c", 0.0702, 0.5007, 0.0073], ["O", "4b", 0.25, 0.6625, 0.66], ["O", "8c", 0.0654, 0.2253, 0.2321], ["O", "8c", 0.0694, 0.7236, 0.2848], ["O", "8c", 0.1795, 0.0558, 0.5257]], "relaxed_in": "r²SCAN+U (U = 1 eV on Cr)", "starting_structure": "a calculated one from the Materials Project"}, "ground_state": {"method": "r²SCAN+U", "program": "dft", "energy_above_hull_meV_per_atom": 50, "magnetic_order": "antiferromagnetic"}, "notes_on_the_results": {"notes": ["Every transition is moved up by 0.76 eV, which makes the least direct gap 3.13 eV, as in HSE06. That is also its band gap.", "The transition across r²SCAN+U's least direct gap, at the zone-boundary point k = (1, 0, 0), is allowed: its Kane energy 2|p|²/m is 1.87 eV, as a mean over polarisations (5.6 along a, 0.00 along b and 0.00 along c).", "Some polarisation reaches 1 per μm at 3.13 eV, and at 3.66 eV all of them do, a spread of 0.53 eV. By axis, it is first reached at 3.13 eV along a, 3.65 eV along b and 3.66 eV along c.", "Up to 10 eV, the mean ε₂, smoothed by 0.1 eV, has peaks of 2.6 at 3.9 eV and 5.1 at 9.3 eV.", "Sunlight (AM1.5G) offers 1.2 mA/cm² above the band gap of 3.13 eV, of which a film 500 nm thick on a mirror, with no reflection at its front, absorbs 1.2. With only the radiative loss of a perfect absorber with that gap, a film's efficiency would be 3.2%.", "The remaining notes are on the crystal's structure and ground state.", "The lowest calculated mixture of competing phases rests on the fitted energy of Cr, with which that metal's compounds are usually off by 0.1 eV for each of its atoms, and seldom by over 0.3. Alloys and other metal-rich compounds of Cr are left out in r²SCAN+U, and one of them might lower the mixture."]}, "run_times": {"this_property": ["HSE06 single point with band energies (26 atoms, 25 k-points, bands at 6 k-points, spin-polarised): 1.8 min on 16 vCPUs (AMD EPYC).", "r²SCAN+U single point with independent-particle optics (26 atoms, 147 k-points, 229 bands, k·p interpolation between the k-points, spin-polarised): 3.0 min on 16 vCPUs (AMD EPYC).", "r²SCAN+U single point with independent-particle optics (26 atoms, 147 k-points, 1 k-point for the optics, 87 empty bands, spin-polarised): 1.9 min on 16 vCPUs (AMD EPYC).", "Together these used 1.8 vCPU-hours."]}}